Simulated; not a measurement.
{"formula": "Ca2Mg3", "space_group": "P4/mmm", "property": "optical response and colour of a metal", "method": {"name": "r²SCAN", "program": "dft", "known_error": "In our tests on 21 metals, its reflectance near 633 nm missed the measured one by 4 percentage points in the median, but by 19 to 28 in copper, TiN and AuAl₂, and in an earlier test by 38 in VN."}, "notes": ["The spectrum is that of independent particles, without local fields or spin–orbit coupling. The free electrons' damping isn't calculated, but taken as 0.1 eV. The transitions between bands are smeared by 0.1 eV, and their lifetimes, which would smooth peaks and dips, are left out.", "A reflectance is a flat surface's at normal incidence, and the colour is that of its mirror reflection in daylight. They and ε are means over polarisations. The film is free-standing and has that mean ε, and the sunlight is AM1.5G. The sphere is far smaller than the wavelength, and a value for a range is a mean over photon energy.", "The lowest plasmon is taken as the first energy at which ε₁ rises through zero with an ε₂ under 2, or under 5 if that zero is sharp. The strongest peak of energy loss can lie far higher. Over 8 eV ε₁ often grazes zero, so the plasmon can be many eV wide, and another zero could have counted. Its energy hasn't been tested against measurement."], "values": {"unscreened_plasma_energy_of_free_electrons_eV": 5.08, "least_unscreened_plasma_energy_over_polarisations_eV": 4.94, "polarisation_of_plasmon_and_onset": "none, as they are those of the mean ε", "lowest_plasmon_eV": 9.89, "interband_onset_eV": null, "reflectance_percent": {"450 nm": 65, "550 nm": 71, "633 nm": 75, "650 nm": 76}, "permittivity_at_633_nm": {"ε1": -12, "ε2": 8.2}, "interband_ε2": {"0.5 eV": 61, "0.75 eV": 27, "1 eV": 17, "1.25 eV": 18, "1.5 eV": 13, "2 eV": 7.8, "3 eV": 4.9, "5 eV": 1.8}, "plasmonic_quality_−ε1/ε2_at_633_nm": 1.5, "colour_CIELAB": {"L*": 88, "a*": 0, "b*": 5, "C*": 5}, "sunlight_absorbed_by_an_opaque_piece_percent": 23, "daylight_through_a_10_nm_film_percent": 42, "width_of_hyperbolic_range_eV": 0.0, "absorption_of_a_small_sphere_in_water_um2_per_um3": {"400 to 700 nm": 30, "700 to 1350 nm": 4.1}, "mean_interband_ε2_from_800_to_2500_nm": 23}, "structure": {"cell": {"a": 3.846, "c": 19.932}, "sites": [["Ca", "2g", 0, 0, 0.1886], ["Ca", "2g", 0, 0, 0.3955], ["Mg", "1a", 0, 0, 0], ["Mg", "1d", 0.5, 0.5, 0.5], ["Mg", "2h", 0.5, 0.5, 0.0819], ["Mg", "2h", 0.5, 0.5, 0.2918]], "relaxed_in": "r²SCAN", "starting_structure": "a calculated one from the Alexandria database"}, "ground_state": {"method": "r²SCAN", "program": "dft", "energy_above_hull_meV_per_atom": 65, "magnetic_order": "none"}, "notes_on_the_results": {"notes": ["The free electrons' plasma energy is 5.08 eV (5.2 across c and 4.9 along c). With the transitions between bands, the lowest plasmon lies at 9.89 eV, where the mean ε₁ rises through zero and ε₂, with the free electrons' part, is 0.12.", "The mean ε₂ of the transitions between bands is already over 1 at 0.3 eV, the lowest energy that is looked at, so no onset is given. A clear window, in which it stays under 1 just above the plasmon, is looked for only where the plasmon lies under 5 eV.", "At 633 nm, depending on the polarisation, it reflects 76% across c and 72% along c, a contrast of 4 points.", "Between 0.5 and 5 eV, a small sphere of it in water absorbs with its most prominent peak at 4.52 eV, where its cross-section for each volume is 207 μm² per μm³ and ε is −2.7 + 1.8i for the polarisation that absorbs most. The sphere's plasmon needs ε₁ near −3.5 and a small ε₂."]}, "run_times": {"this_property": ["r²SCAN single point with independent-particle optics (10 atoms, 256 k-points, 128-point k-mesh for the optics, 154 bands, k·p interpolation between the k-points): 1.7 min on 4 vCPUs (AMD EPYC)."]}}